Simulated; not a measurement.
{"formula": "LaNb7O12", "space_group": "P2_1/c", "property": "spin–orbit splittings at the band edges", "method": {"name": "r²SCAN with spin–orbit coupling", "program": "dft", "known_error": "In our tests on 11 semiconductors with no atom heavier than tellurium, r²SCAN's split-off energies were typically 5% under the measured ones (in Carrier and Wei, arXiv:cond-mat/0403409), while its gaps are usually too narrow, and its spin splittings have had only one test against measurement (Sakano et al., arXiv:1205.3005)."}, "notes": ["The bands, and so the gap, were made self-consistent with spin–orbit coupling, with no atom moved.", "The crystal has an inversion, which with time reversal keeps every level twofold, so no band's spins are split.", "Coordinates of k are in the reciprocal axes of the conventional cell."], "structure": {"cell": {"a": 10.797, "b": 9.226, "c": 10.341, "beta": 104.35}, "sites": [["La", "4e", 0.3335, 0.017, 0.0508], ["Nb", "4e", -0.0001, 0.1146, 0.8398], ["Nb", "4e", 0.1489, 0.6273, 0.9613], ["Nb", "4e", 0.1553, 0.1254, 0.6176], ["Nb", "4e", 0.2799, 0.1159, 0.4075], ["Nb", "4e", 0.2824, 0.6235, 0.2324], ["Nb", "4e", 0.4118, 0.6343, 0.0319], ["Nb", "4e", 0.419, 0.1192, 0.6846], ["O", "2a", 0, 0, 0], ["O", "2c", 0, 0, 0.5], ["O", "4e", 0.0043, 0.2323, 0.6839], ["O", "4e", 0.1363, 0.741, 0.621], ["O", "4e", 0.1388, 0.5056, 0.7839], ["O", "4e", 0.1508, 0.0089, 0.7937], ["O", "4e", 0.1508, 0.236, 0.9541], ["O", "4e", 0.2809, 0.7291, 0.4208], ["O", "4e", 0.2912, 0.2313, 0.2206], ["O", "4e", 0.4139, 0.7304, 0.6873], ["O", "4e", 0.4238, 0.2491, 0.0186], ["O", "4e", 0.4292, 0.502, 0.3562], ["O", "4e", 0.4309, 0.5007, 0.8621]], "relaxed_in": "r²SCAN", "starting_structure": "a calculated one from the Materials Project"}, "values": {"r²SCAN_gap_without_the_coupling_eV": 0.61, "r²SCAN_gap_with_the_coupling_eV": 0.61, "valence_top_at": "Γ", "conduction_bottom_at": "near k = (0.08, 0, 0.17)", "valence_spin_splitting_meV": 0, "valence_spin_splitting_coefficient_α_eV_Å": 0, "conduction_spin_splitting_meV": 0, "conduction_spin_splitting_coefficient_α_eV_Å": 0}, "ground_state": {"method": "r²SCAN", "program": "dft", "energy_above_hull_meV_per_atom": 0, "magnetic_order": "none"}, "notes_on_the_results": {"notes": ["Without the coupling, neither edge is a threefold level that lies clear of the other bands, so no split-off energy is given.", "The remaining notes are on the crystal's structure and ground state.", "At its size, the gap in r²SCAN is typically 20 to 40% too narrow, by our tests, and can be under half the real one."]}, "run_times": {"this_property": ["r²SCAN+SOC single point with band energies (80 atoms, 3×3×3 k-mesh, with a search for the band edges over many further k-points): 3.3 min on 16 vCPUs (AMD EPYC)."]}}